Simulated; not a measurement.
{"formula": "Ca4Pu3RuN8", "space_group": "R-3m", "property": "electric field gradients and quadrupole couplings", "method": {"name": "r²SCAN", "program": "dft", "known_error": "In our tests on 74 crystals, none a known magnet or with a U, 83 quadrupole couplings lay typically 10% from the measured ones, but small ones can be far off, and in four salts with nearly degenerate d orbitals Fe's Mössbauer splittings were mostly 1.6 to 3 times too large."}, "notes": ["The gradients are for atoms at rest. Vzz is the tensor's principal value of largest size. A coupling is the size of eQVzz/h, for the isotope's tabulated quadrupole moment Q (Stone, IAEA, INDC(NDS)-0833, 2021). A site's number counts its element's sites in the structure's order.", "Spin–orbit coupling is left out, which can move the gradients at and beside Pu. In our tests it moved some heavy elements' by next to nothing, and Bi's in Bi₂Se₃ by over half.", "The gradients are those of the magnetic state, whose order, uneven filling of the orbitals or slight distortion can give a site a gradient or an asymmetry that the structure's symmetry forbids. Where it makes a site's atoms differ, the largest is given. An NQR line leaves out the hyperfine field of that order, which would split it.", "The remaining notes are on the crystal's structure and ground state.", "A partly filled 5f shell has several states in r²SCAN, and a calculation can end in one that is up to 0.1 eV per atom above the lowest, with another gap and another ranking of the magnetic orders. In our tests, r²SCAN's volumes for metals with moments on plutonium ran from 6% too small to 10% too large.", "The ground state's moments on plutonium are the spins alone, without the orbital moments that spin–orbit coupling brings. The real moments on plutonium, and their order, may be quite different, and in many such metals they vanish.", "DFT can miss strong correlation in the 5f bands of plutonium, so the real states at the Fermi level may be quite different.", "r²SCAN can give a metal moments that are too large, or that the real one lacks, and can choose the wrong order."], "caution": "Some of these results are doubtful; see the notes after them.", "values": {"sites": {"Ca1": {"Vzz_1e21_V_per_m2": -1.01, "asymmetry": 0.0, "isotope": "43Ca", "quadrupole_coupling_size_MHz": 0.996, "highest_NQR_line_MHz": 0.213}, "Ca2": {"Vzz_1e21_V_per_m2": -1.84, "asymmetry": 0.13, "isotope": "43Ca", "quadrupole_coupling_size_MHz": 1.81, "highest_NQR_line_MHz": 0.388}, "Pu": {"Vzz_1e21_V_per_m2": null}, "Ru": {"Vzz_1e21_V_per_m2": -7.81, "asymmetry": 0.0, "isotope": "101Ru", "quadrupole_coupling_size_MHz": 86.9, "highest_NQR_line_MHz": 26.1}, "N1": {"Vzz_1e21_V_per_m2": 0.76, "asymmetry": 0.0, "Vzz_axis": "along c", "isotope": "14N", "quadrupole_coupling_size_MHz": 0.377, "highest_NQR_line_MHz": 0.283}, "N2": {"Vzz_1e21_V_per_m2": 3.87, "asymmetry": 0.04, "Vzz_axis": "towards a neighbouring Ru", "isotope": "14N", "quadrupole_coupling_size_MHz": 1.91, "highest_NQR_line_MHz": 1.45}}}, "structure": {"cell": {"a": 6.754, "c": 16.893}, "sites": [["Ca", "3a", 0, 0, 0], ["Ca", "9e", 0.5, 0, 0], ["Pu", "9d", 0.5, 0, 0.5], ["Ru", "3b", 0, 0, 0.5], ["N", "6c", 0, 0, 0.2417], ["N", "18h", 0.1672, 0.8328, 0.094]], "relaxed_in": "r²SCAN", "starting_structure": "a calculated one from the Alexandria database"}, "ground_state": {"method": "r²SCAN", "program": "dft", "energy_above_hull_meV_per_atom": 36, "magnetic_order": "ferrimagnetic"}, "notes_on_the_results": {"notes": ["In 10²¹ V/m², Vzz comes out as +28.1 (asymmetry 0.81) at Pu. That isn't given as a value, since the f shell may be partly filled, and this calculation can't be relied on for which of its orbitals are filled.", "By Löwdin's projections, N1's p orbital along the axis of Vzz holds 1.36 electrons, and the two across it 1.37 each on average; N2's p orbital along the axis of Vzz holds 1.28 electrons, and the two across it 1.39 each on average. These counts move charge from anions to cations, so they compare only between sites with like neighbours, and to about 0.03 electron. In our tests an imbalance of under 0.2 electron followed the gradient poorly.", "At Ca1, Ca2 and Ru, a coarser mesh of k-points may change the gradient by up to a quarter, or by 0.04 × 10²¹ V/m² where it is small.", "Where the asymmetry is near 1, Vzz's sign and axis say little.", "The remaining notes are on the crystal's structure and ground state.", "Spin–orbit coupling takes the ground state's density of states at the Fermi level from 0.24 to 0.12 per eV per atom."]}, "run_times": {"this_property": ["r²SCAN single point with electric field gradients, 2 runs (16 atoms, spin-polarised): 59 s (432 k-points) and 2.6 min (1,024 k-points) on 16 vCPUs (Intel Xeon).", "r²SCAN single point (16 atoms, 1,024 k-points, spin-polarised): 45 s on 16 vCPUs (AMD EPYC).", "Together these used 70 vCPU-minutes."]}}